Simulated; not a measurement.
{"formula": "Gd3AuO6", "space_group": "P-1", "property": "electric field gradients and quadrupole couplings", "method": {"name": "r²SCAN", "program": "dft", "known_error": "These runs use the DFT code's usual PAW data, as the ground state did."}, "notes": ["The gradients are for atoms at rest. Vzz is the tensor's principal value of largest size. A coupling is the size of eQVzz/h, for the isotope's tabulated quadrupole moment Q (Stone, IAEA, INDC(NDS)-0833, 2021). A site's number counts its element's sites in the structure's order.", "Spin–orbit coupling is left out, which can move the gradients at and beside Gd and Au. In our tests it moved some heavy elements' by next to nothing, and Bi's in Bi₂Se₃ by over half.", "The gradient at Gd1 and Gd2 is less sure than the known error says: in our tests on three metals, Gd's was 0.4 to 1.6 times the measured one.", "The gradients are those of the magnetic state, whose order, uneven filling of the orbitals or slight distortion can give a site a gradient or an asymmetry that the structure's symmetry forbids. Where it makes a site's atoms differ, the largest is given. An NQR line leaves out the hyperfine field of that order, which would split it.", "The remaining notes are on the crystal's structure and ground state.", "The gap in r²SCAN is typically 20 to 30% too narrow, by our tests.", "r²SCAN can choose the wrong magnetic order, or give one to a crystal that really has none."], "values": {"sites": {"Gd1": {"Vzz_1e21_V_per_m2": 30.7, "asymmetry": 0.1, "isotope": "155Gd", "quadrupole_coupling_size_MHz": 942, "highest_NQR_line_MHz": 472}, "Gd2": {"Vzz_1e21_V_per_m2": -6.33, "asymmetry": 0.4, "isotope": "155Gd", "quadrupole_coupling_size_MHz": 194, "highest_NQR_line_MHz": 99.7}, "Au": {"Vzz_1e21_V_per_m2": 13.3, "asymmetry": 0.48, "Vzz_axis": "at 85° to its shortest bond (to O)", "isotope": "197Au", "quadrupole_coupling_size_MHz": 176, "highest_NQR_line_MHz": 91.3}, "O1": {"Vzz_1e21_V_per_m2": 12.7, "asymmetry": 0.1, "isotope": "17O", "quadrupole_coupling_size_MHz": 7.89, "highest_NQR_line_MHz": 2.36}, "O2": {"Vzz_1e21_V_per_m2": 12.7, "asymmetry": 0.21, "isotope": "17O", "quadrupole_coupling_size_MHz": 7.84, "highest_NQR_line_MHz": 2.33}, "O3": {"Vzz_1e21_V_per_m2": -1.47, "asymmetry": 0.55, "isotope": "17O", "quadrupole_coupling_size_MHz": 0.911, "highest_NQR_line_MHz": 0.26}}}, "structure": {"cell": {"a": 3.665, "b": 5.588, "c": 7.062, "alpha": 90.45, "beta": 102.84, "gamma": 91.15}, "sites": [["Gd", "1a", 0, 0, 0], ["Gd", "2i", 0.3898, 0.4708, 0.7346], ["Au", "1b", 0, 0, 0.5], ["O", "2i", 0.1277, 0.7955, 0.2918], ["O", "2i", 0.1587, 0.3059, 0.3876], ["O", "2i", 0.4811, 0.7438, 0.9759]], "relaxed_in": "r²SCAN", "starting_structure": "a measured one from the Crystallography Open Database"}, "ground_state": {"method": "r²SCAN", "program": "dft", "energy_above_hull_meV_per_atom": 0, "magnetic_order": "antiferromagnetic"}, "notes_on_the_results": {"notes": ["By Löwdin's projections in the DFT code, Au's d orbitals hold 9.01 electrons, and dxy + dx²−y² − (dxz + dyz)/2 − dz² is −0.67, with z along the axis of Vzz. These counts move charge from anions to cations, so they compare only between sites with like neighbours, and to about 0.03 electron. A positive imbalance makes Vzz more positive, but uneven p orbitals, which aren't counted, often outweigh it.", "The gradient at Au is less sure than the known error says. Those of linear gold(I) were 11 to 38% too small, and those of square-planar gold(III) up to 1.9 mm/s off, most of all where the measured one is near zero."]}, "run_times": {"this_property": ["r²SCAN single point with electric field gradients (20 atoms, 150 k-points, spin-polarised): 44 s on 16 vCPUs (Intel Xeon).", "r²SCAN single point (20 atoms, 150 k-points, spin-polarised): 60 s on 16 vCPUs (AMD EPYC).", "Together these used 28 vCPU-minutes."]}}